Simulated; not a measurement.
{"formula": "FeNi2Pt3", "space_group": "Cmmm", "property": "Bader charges", "method": {"name": "r²SCAN, with Bader's analysis of the density", "program": "our DFT code", "known_error": "In our tests on over 100 crystals, our DFT code's and VASP's mean charges of an element differed by 0.01 e in the median, and by about 0.3 e at most, in perchlorates, where our DFT code's match a calculation with all the electrons."}, "notes": ["Sites are numbered by element in the order of the structure's list, and are given only where an element's atoms differ by 0.05 e or more.", "A Bader charge is not an oxidation state: in a salt it's usually smaller, and in an alloy it also counts how the atoms share the space.", "Our own script averages the atoms' charges, and gives any maximum of the density on a bond between two like atoms of a non-metal or metalloid to those atoms.", "Electrons between the atoms, as in an electride, count as an atom's unless the density has a maximum there.", "The values leave out spin–orbit coupling.", "The remaining notes are on the crystal's structure and ground state.", "r²SCAN puts the magnetic metals Cr, Fe and Co too low in energy beside many of their compounds, so one that has been made can seem unstable, most of all where that element is among its competing phases.", "r²SCAN can give a metal moments that are too large, or that the real one lacks, and can choose the wrong order."], "values": {"mean_charges_e": {"Fe": 0.92, "Ni": 0.36, "Pt": -0.55}, "charges_of_unlike_sites_e": {"Ni1": 0.3, "Ni2": 0.39, "Ni3": 0.38}, "mean_basin_volumes_Å3": {"Fe": 9.4, "Ni": 10.2, "Pt": 16.8}}, "structure": {"cell": {"a": 3.851, "b": 11.576, "c": 7.21}, "sites": [["Fe", "4i", 0, 0.3414, 0], ["Ni", "2a", 0, 0, 0], ["Ni", "2d", 0, 0, 0.5], ["Ni", "4j", 0, 0.3279, 0.5], ["Pt", "4l", 0, 0.5, 0.2564], ["Pt", "8n", 0, 0.1669, 0.246]], "relaxed_in": "r²SCAN", "starting_structure": "a calculated one from the Alexandria database"}, "ground_state": {"method": "r²SCAN", "program": "our DFT code", "energy_above_hull_meV_per_atom": 22, "magnetic_order": "ferromagnetic"}, "run_times": {"this_property": ["Our DFT code, r²SCAN single point with Bader charges (12 atoms, 540 k-points, spin-polarised): 60 s on 16 vCPUs (AMD EPYC)."]}}